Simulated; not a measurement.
{"formula": "MgIn2Sn5", "space_group": "Imm2", "property": "orbital make-up of the electronic states", "method": {"name": "r²SCAN, with Löwdin's projections of the states", "program": "our DFT code", "known_error": "In our tests on 61 crystals, our DFT code and VASP agreed within 0.05 eV on a centre and 1 point on a share nine times in ten, but another choice of orbitals often changes a share by 10 to 60% of itself, and typically moves a centre by 0.1 eV, or by 0.3 for an early metal's d and 0.7 for a metal's p."}, "notes": ["Our DFT code projects the states on free atoms' orbitals, made orthogonal by Löwdin's method, and our own script averages over energy, so counts and shares are approximate.", "A shell's centre is the mean energy of the middle 80% of its filled states, over all its element's atoms, and its marks are the means around their 10% and 90% points. Its count includes its share of the bonds, so a formally empty shell has one too.", "Energies are from the Fermi level, and states are counted down to −17 eV. A shell may have gaps between its marks, so its centre is a mean and needn't be a level. Weight in a distant band can pull a mark far out, and the centre too.", "Densities of states are of both spins, and are converged to about 5%, except beside narrow peaks and in dips. Those at the Fermi level are averaged over about 0.1 eV, so beside a steep edge they take in its tail.", "The rest of the states lies in shells that aren't named, such as most elements' outer s, or in no orbital, as between the atoms. Most metals' empty p shells aren't projected on, so their neighbours' counts and shares take in part of that weight.", "These states are calculated without spin–orbit coupling, which would split In 5p and Sn 5p.", "The remaining notes are on the crystal's structure and ground state.", "r²SCAN puts grey tin, the reference for Sn, about 0.1 eV per atom too far below white tin, the metal (against the real difference in Mehl et al., arXiv:2010.07168). So a metal's formation energy can be about 0.1 eV too high for each Sn atom, as our fit to measured intermetallics also finds, with a wide scatter. That changes its energy above the hull only where elemental Sn is a competing phase."], "values": {"filled_shells": {"In 5s": {"electrons_per_atom": 1.4, "centre_eV": -4.56, "lower_mark_eV": -8.8, "upper_mark_eV": -1.0}, "In 5p": {"electrons_per_atom": 1.8, "centre_eV": -4.24, "lower_mark_eV": -9.3, "upper_mark_eV": -0.7}, "Sn 5s": {"electrons_per_atom": 1.7, "centre_eV": -6.6, "lower_mark_eV": -9.9, "upper_mark_eV": -1.8}, "Sn 5p": {"electrons_per_atom": 2.5, "centre_eV": -3.23, "lower_mark_eV": -7.9, "upper_mark_eV": -0.6}}, "states_at_the_fermi_level_per_eV_per_atom": 0.5, "mean_states_per_eV_per_atom_in_ranges_from_the_fermi_level": {"−1.5 to 0 eV": 0.44, "−0.3 to 0 eV": 0.44, "0 to 0.3 eV": 0.5, "0 to 1.5 eV": 0.51}, "shares_at_the_fermi_level_percent": {"Sn 5p": 57, "In 5p": 15, "Sn 5s": 10, "In 5s": 8, "the rest": 10}, "states_at_the_fermi_level_per_eV_per_atom_of_its_element": {"In 5s": 0.16, "In 5p": 0.3, "Sn 5s": 0.083, "Sn 5p": 0.45}}, "structure": {"cell": {"a": 6.82, "b": 9.148, "c": 6.73}, "sites": [["Mg", "2a", 0, 0, 0], ["In", "2b", 0, 0.5, 0.0174], ["In", "2b", 0, 0.5, 0.4943], ["Sn", "2a", 0, 0, 0.4769], ["Sn", "8e", 0.2349, 0.2512, 0.7474]], "relaxed_in": "r²SCAN", "starting_structure": "a calculated one from the Alexandria database"}, "ground_state": {"method": "r²SCAN", "program": "our DFT code", "energy_above_hull_meV_per_atom": 158, "magnetic_order": "none"}, "notes_on_the_results": {"notes": ["Within 1.5 eV of the Fermi level the density of states, per eV and atom and averaged over about 0.1 eV, is highest (0.60) at +1.35 eV. Within 1.5 eV of the Fermi level it is lowest (0.39) at −0.25 eV."]}, "run_times": {"this_property": ["Our DFT code, r²SCAN single point with density of states (8 atoms, 8×8×8 k-mesh, 14×14×14 k-mesh for the density of states): 60 s on 16 vCPUs (AMD EPYC)."]}}